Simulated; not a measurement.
{"formula": "Pd3Pt", "space_group": "Pm-3m", "property": "relaxed structure and formation energy", "method": {"name": "r²SCAN", "program": "dft", "known_error": "On alloys and other crystals with few anions or none in our tests, it missed measured formation enthalpies by 0.05 eV per atom and volumes by 1.5% on average. Its competing phases and elements may have used any of our builds. Put on one zero, their energies agreed within 0.13 meV per atom in nine of ten, but about one magnetic run in fifty ended in another state."}, "notes": ["A learned potential took the relaxation's first steps, and DFT finished it. No distortion of lower symmetry was looked for, except any that an order of spins or orbitals brings, so the crystal may be unstable against one.", "The values with spin–orbit coupling rest on a further run, with no atom moved and the spins started along c. All the others leave it out.", "The hull is built from a list of measured and predicted phases of these elements, in the same method. Most of those were relaxed by a learned potential and then loosely by DFT, which in a few left the potential's cell as it was.", "In our tests the cohesive energies of 22 transition metals missed by 0.4 eV per atom on average, and a compound carries its elements' errors in proportion.", "The states at the Fermi level are averaged over about 0.1 eV.", "The formation energy is relative to fcc Pd (ferromagnetic in r²SCAN, unlike the real metal; the moments lower that metal by about 10 meV per Pd atom) and fcc Pt.", "The magnetic orders were compared without spin–orbit coupling, which is strong on Pt, and can change which is lowest."], "caution": "Some of these results are doubtful; see the notes after them.", "structure": {"cell": {"a": 3.916}, "sites": [["Pd", "3c", 0, 0.5, 0.5], ["Pt", "1a", 0, 0, 0]], "relaxed_in": "r²SCAN", "before_relaxation": {"source": "a calculated one from the Alexandria database", "space_group": "Pm-3m", "cell": {"a": 3.95}, "sites": [["Pd", "3c", 0, 0.5, 0.5], ["Pt", "1a", 0, 0, 0]]}}, "values": {"formation_energy_eV_per_atom": -0.021, "energy_above_hull_meV_per_atom": 4, "cohesive_energy_eV_per_atom": 4.52, "band_gap_eV": 0.0, "states_at_fermi_level_per_eV_per_atom": 1.35, "unenhanced_sommerfeld_coefficient_mJ_per_K2_per_mol_of_atoms": 3.18, "density_g_per_cm3": 14.22, "volume_Å3_per_atom": 15.02, "magnetic_order": "ferromagnetic", "kind_of_order_is_decided_in_this_method": true, "net_moment_μB_per_formula_unit": 1.49, "formation_energy_with_spin_orbit_eV_per_atom": -0.028, "band_gap_with_spin_orbit_eV": 0.0, "states_at_fermi_level_with_spin_orbit_per_eV_per_atom": 1.49, "dimensions_of_bonding": 3, "is_polar": false, "nearest_neighbours_Å": {"Pd–Pd": 2.77, "Pd–Pt": 2.77}, "neighbours": {"Pd": "8 Pd at 2.77 Å and 4 Pt at 2.77 Å [cuboctahedron]", "Pt": "12 Pd at 2.77 Å [cuboctahedron]"}, "shortest_distances_of_other_pairs_Å": {"Pt–Pt": 3.92}, "lowest_mixture_of_other_formulas": [{"formula": "Pd7Pt", "space_group": "Fm-3m", "share_of_atoms": 0.5, "formation_energy_eV_per_atom": -0.015, "structure_is_from": "Alexandria"}, {"formula": "Pd5Pt3", "space_group": "R-3m", "share_of_atoms": 0.5, "formation_energy_eV_per_atom": -0.035, "structure_is_from": "Alexandria"}], "energy_above_that_mixture_meV_per_atom": 4}, "notes_on_the_results": {"notes": ["Another structure of this formula, one built by analogy with a form of LiPd₃, in space group Cmmm, lies 5 meV per atom below the crystal, which counts as a tie, and has nearly the same volume.", "The relaxed crystal is itself among the listed phases, one built by analogy with a form of Ni₃Pt.", "DFT often gives a metal weak moments that the real one lacks, so this one's may not be real.", "Spin–orbit coupling takes its largest spin moment from 0.42 to 0.27 μB."]}, "run_times": {"relaxation_and_ground_state": ["The learned potential PET-MAD, first guess at the structure, which DFT may not use (4 atoms): 14 s on 4 vCPUs (AMD EPYC).", "r²SCAN single point, 11 runs: from 5 s (4 atoms, 128 k-points, spin-polarised) to 18 s (8 atoms, 432 k-points, spin-polarised, light settings) on 4 vCPUs (AMD EPYC), summing to 1.9 min.", "r²SCAN relaxation, 2 runs (4 atoms): 9 s (686 k-points, spin-polarised, 4 steps) and 10 s (3,456 k-points, 6 steps) on 4 vCPUs (AMD EPYC).", "r²SCAN relaxation (4 atoms, 3,456 k-points, spin-polarised, 5 steps): 10 s on 16 vCPUs (AMD EPYC).", "r²SCAN single point with band energies (4 atoms, 3,456 k-points, bands at 140 k-points, spin-polarised): 18 s on 4 vCPUs (AMD EPYC).", "r²SCAN single point with density of states (4 atoms, 2,916 k-points, spin-polarised): 15 s on 4 vCPUs (AMD EPYC).", "r²SCAN+SOC single point with density of states (4 atoms, 2,916 k-points): 29 s on 16 vCPUs (Intel Xeon).", "Together these used 22 vCPU-minutes."]}}